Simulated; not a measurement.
{"formula": "Ag4AlSn", "space_group": "P4/mmm", "property": "orbital make-up of the electronic states", "method": {"name": "r²SCAN, with Löwdin's projections of the states", "program": "our DFT code", "known_error": "In our tests on 61 crystals, our DFT code and VASP agreed within 0.05 eV on a centre and 1 point on a share nine times in ten, but another choice of orbitals often changes a share by 10 to 60% of itself, and typically moves a centre by 0.1 eV, or by 0.3 for an early metal's d and 0.7 for a metal's p."}, "notes": ["Our DFT code projects the states on free atoms' orbitals, made orthogonal by Löwdin's method, and our own script averages over energy, so counts and shares are approximate.", "A shell's centre is the mean energy of the middle 80% of its filled states, over all its element's atoms, and its marks are the means around their 10% and 90% points. Its count includes its share of the bonds, so a formally empty shell has one too.", "Energies are from the Fermi level, and states are counted down to −12 eV, or −17 for Al 3p, Sn 5s and Sn 5p. A shell may have gaps between its marks, so its centre is a mean and needn't be a level. Weight in a distant band can pull a mark far out, and the centre too.", "Densities of states are of both spins, and are converged to about 5%, except beside narrow peaks and in dips. Those at the Fermi level are averaged over about 0.1 eV, so beside a steep edge they take in its tail.", "The rest of the states lies in shells that aren't named, such as most elements' outer s, or in no orbital, as between the atoms. Most metals' empty p shells aren't projected on, so their neighbours' counts and shares take in part of that weight.", "These states are calculated without spin–orbit coupling, which would split Sn 5p.", "The remaining notes are on the crystal's structure and ground state.", "r²SCAN puts grey tin, the reference for Sn, about 0.1 eV per atom too far below white tin, the metal (against the real difference in Mehl et al., arXiv:2010.07168). So a metal's formation energy can be about 0.1 eV too high for each Sn atom, as our fit to measured intermetallics also finds, with a wide scatter. That changes its energy above the hull only where elemental Sn is a competing phase."], "values": {"filled_shells": {"Ag 4d": {"electrons_per_atom": 9.8, "centre_eV": -5.43, "lower_mark_eV": -6.7, "upper_mark_eV": -4.2}, "Al 3p": {"electrons_per_atom": 2.6, "centre_eV": -4.13, "lower_mark_eV": -7.8, "upper_mark_eV": -0.9}, "Sn 5s": {"electrons_per_atom": 1.6, "centre_eV": -7.04, "lower_mark_eV": -10.2, "upper_mark_eV": -1.6}, "Sn 5p": {"electrons_per_atom": 2.9, "centre_eV": -3.52, "lower_mark_eV": -7.7, "upper_mark_eV": -0.7}}, "states_at_the_fermi_level_per_eV_per_atom": 0.21, "mean_states_per_eV_per_atom_in_ranges_from_the_fermi_level": {"−1.5 to 0 eV": 0.27, "−0.3 to 0 eV": 0.2, "0 to 0.3 eV": 0.23, "0 to 1.5 eV": 0.3}, "shares_at_the_fermi_level_percent": {"Sn 5p": 31, "Al 3p": 20, "Ag 4d": 11, "Sn 5s": 7, "the rest": 31}, "states_at_the_fermi_level_per_eV_per_atom_of_its_element": {"Ag 4d": 0.034, "Al 3p": 0.25, "Sn 5s": 0.091, "Sn 5p": 0.4}}, "structure": {"cell": {"a": 3.172, "c": 10.86}, "sites": [["Ag", "2g", 0, 0, 0.3076], ["Ag", "2h", 0.5, 0.5, 0.14], ["Al", "1a", 0, 0, 0], ["Sn", "1d", 0.5, 0.5, 0.5]], "relaxed_in": "r²SCAN", "starting_structure": "a calculated one from the Alexandria database"}, "ground_state": {"method": "r²SCAN", "program": "our DFT code", "energy_above_hull_meV_per_atom": 92, "magnetic_order": "none"}, "notes_on_the_results": {"notes": ["Within 1.5 eV of the Fermi level the density of states, per eV and atom and averaged over about 0.1 eV, is highest (0.37) at +0.90 eV. Within 1.5 eV of the Fermi level it is lowest (0.19) at −0.10 eV."]}, "run_times": {"this_property": ["Our DFT code, r²SCAN single point with density of states (6 atoms, 484 k-points, 2,646-point k-mesh for the density of states): 29 s on 4 vCPUs (AMD EPYC)."]}}